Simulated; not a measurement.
{"formula": "Ag5As", "space_group": "Amm2", "property": "Bader charges", "method": {"name": "r²SCAN, with Bader's analysis of the density", "program": "our DFT code", "known_error": "In our tests on over 100 crystals, our DFT code's and VASP's mean charges of an element differed by 0.01 e in the median, and by about 0.3 e at most, in perchlorates, where our DFT code's match a calculation with all the electrons."}, "notes": ["Sites are numbered by element in the order of the structure's list, and are given only where an element's atoms differ by 0.05 e or more.", "A Bader charge is not an oxidation state: in a salt it's usually smaller, and in an alloy it also counts how the atoms share the space.", "Our own script averages the atoms' charges, and gives any maximum of the density on a bond between two like atoms of a non-metal or metalloid to those atoms.", "Electrons between the atoms, as in an electride, count as an atom's unless the density has a maximum there."], "structure": {"cell": {"a": 4.764, "b": 2.914, "c": 15.28}, "sites": [["Ag", "2a", 0, 0, 0], ["Ag", "2a", 0, 0, 0.3337], ["Ag", "2a", 0, 0, 0.6648], ["Ag", "2b", 0.5, 0, 0.1067], ["Ag", "2b", 0.5, 0, 0.4429], ["As", "2b", 0.5, 0, 0.7729]], "relaxed_in": "r²SCAN", "starting_structure": "a calculated one from the Alexandria database"}, "values": {"mean_charges_e": {"Ag": 0.05, "As": -0.23}, "charges_of_unlike_sites_e": {"Ag1": -0.01, "Ag2": 0.09, "Ag3": 0.04, "Ag4": 0.06, "Ag5": 0.05}, "mean_basin_volumes_Å3": {"Ag": 17.3, "As": 19.4}}, "ground_state": {"method": "r²SCAN", "program": "our DFT code", "energy_above_hull_meV_per_atom": 86, "magnetic_order": "none"}, "run_times": {"this_property": ["Our DFT code, r²SCAN single point with Bader charges (6 atoms, 972 k-points): 40 s on 4 vCPUs (AMD EPYC)."]}}